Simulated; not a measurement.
{"formula": "Y5Bi2Sb2", "space_group": "Cmce", "property": "orbital make-up of the electronic states", "method": {"name": "r²SCAN+rVV10, with Löwdin's projections of the states", "program": "our DFT code", "known_error": "In our tests on 61 crystals, our DFT code and VASP agreed within 0.05 eV on a centre and 1 point on a share nine times in ten, but another choice of orbitals often changes a share by 10 to 60% of itself, and typically moves a centre by 0.1 eV, or by 0.3 for an early metal's d and 0.7 for a metal's p."}, "notes": ["Our DFT code projects the states on free atoms' orbitals, made orthogonal by Löwdin's method, and our own script averages over energy, so counts and shares are approximate.", "A shell's centre is the mean energy of the middle 80% of its filled states, over all its element's atoms, and its marks are the means around their 10% and 90% points. Its count includes its share of the bonds, so a formally empty shell has one too.", "Energies are from the Fermi level, and states are counted down to −17 eV. A shell may have gaps between its marks, so its centre is a mean and needn't be a level. Weight in a distant band can pull a mark far out, and the centre too.", "Densities of states are of both spins, and are converged to about 5%, except beside narrow peaks and in dips. Those at the Fermi level are averaged over about 0.1 eV, so beside a steep edge they take in its tail.", "The rest of the states lies in shells that aren't named, such as most elements' outer s, or in no orbital, as between the atoms. Most metals' empty p shells aren't projected on, so their neighbours' counts and shares take in part of that weight.", "The d shell of Y is wide enough to take in part of the neighbours' states, so its weight in the filled states and at the Fermi level can be too high.", "These states are calculated without spin–orbit coupling, which would split Bi 6p and Sb 5p."], "caution": "The crystal's structure or ground state is in some doubt; see the notes after the results.", "values": {"filled_shells": {"Y 4d": {"electrons_per_atom": 2.1, "centre_eV": -2.42, "lower_mark_eV": null, "upper_mark_eV": -0.3}, "Bi 6s": {"electrons_per_atom": 1.6, "centre_eV": -11.37, "lower_mark_eV": -11.7, "upper_mark_eV": -10.6}, "Bi 6p": {"electrons_per_atom": 3.8, "centre_eV": -2.85, "lower_mark_eV": -4.3, "upper_mark_eV": -1.7}, "Sb 5s": {"electrons_per_atom": 1.5, "centre_eV": -10.11, "lower_mark_eV": -10.7, "upper_mark_eV": -8.4}, "Sb 5p": {"electrons_per_atom": 3.8, "centre_eV": -3.38, "lower_mark_eV": -4.8, "upper_mark_eV": -1.8}}, "states_at_the_fermi_level_per_eV_per_atom": 0.52, "mean_states_per_eV_per_atom_in_ranges_from_the_fermi_level": {"−1.5 to 0 eV": 0.3, "−0.3 to 0 eV": 0.49, "0 to 0.3 eV": 0.58, "0 to 1.5 eV": 0.73}, "shares_at_the_fermi_level_percent": {"Y 4d": 86, "Sb 5p": 3, "Bi 6p": 3, "the rest": 7}, "states_at_the_fermi_level_per_eV_per_atom_of_its_element": {"Y 4d": 0.8, "Bi 6s": 0.008, "Bi 6p": 0.066, "Sb 5s": 0.007, "Sb 5p": 0.082}}, "structure": {"cell": {"a": 15.389, "b": 8.211, "c": 8.211}, "sites": [["Y", "4a", 0, 0, 0], ["Y", "16g", 0.1335, 0.1584, 0.34], ["Bi", "8d", 0.2019, 0, 0], ["Sb", "8f", 0, 0.1444, 0.6429]], "relaxed_in": "r²SCAN+rVV10", "starting_structure": "a calculated one from the Alexandria database"}, "ground_state": {"method": "r²SCAN+rVV10", "program": "our DFT code", "energy_above_hull_meV_per_atom": 45, "magnetic_order": "ferromagnetic"}, "notes_on_the_results": {"notes": ["Part of Y 4d lies far down, among the s bands, which pull its lower mark down to −7.4 eV, so that isn't given as a value.", "Within 1.5 eV of the Fermi level the density of states, per eV and atom and averaged over about 0.1 eV, is highest (0.87) at +0.55 eV. Within 1.5 eV of the Fermi level it is lowest (0.052) at −0.90 eV.", "The remaining notes are on the crystal's structure and ground state.", "DFT often gives a metal weak moments that the real one lacks, so this one's may not be real."]}, "run_times": {"this_property": ["Our DFT code, r²SCAN+rVV10 single point with density of states (18 atoms, 5×5×5 k-mesh, 648-point k-mesh for the density of states, spin-polarised): 1.8 min on 16 vCPUs (AMD EPYC)."]}}